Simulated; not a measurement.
{"formula": "Y4InN3", "space_group": "P6_3/mmc", "property": "band gap", "method": {"name": "HSE06, without phonons or spin–orbit coupling, but for the values that name the coupling", "program": "dft", "known_error": "In our tests HSE06 closed several narrow gaps, of up to 0.3 eV, and an optical one of 0.75 eV. A zero can also be false where the real crystal has a lower symmetry."}, "notes": ["The calculation keeps the crystal's symmetry, so it could miss a gap that needs orbitals or charges to order, or atoms to pair."], "values": {"band_gap_eV": 0.0, "band_gap_with_spin_orbit_eV": 0.0}, "structure": {"cell": {"a": 3.494, "c": 27.04}, "sites": [["Y", "4e", 0, 0, 0.1524], ["Y", "4f", "1/3", "2/3", 0.0506], ["In", "2c", "1/3", "2/3", 0.25], ["N", "2a", 0, 0, 0], ["N", "4f", "1/3", "2/3", 0.6066]], "relaxed_in": "r²SCAN", "starting_structure": "a calculated one from the Open Quantum Materials Database"}, "ground_state": {"method": "r²SCAN", "program": "dft", "energy_above_hull_meV_per_atom": 31, "band_gap_eV": 0.0, "magnetic_order": "none"}, "notes_on_the_results": {"notes": ["When HSE06 is made self-consistent with spin–orbit coupling, there is still no gap."]}, "run_times": {"this_property": ["HSE06 single point with band energies (16 atoms, 64 k-points, bands at 9 k-points): 2.9 min on 16 vCPUs (AMD EPYC).", "r²SCAN+SOC single point with band energies (16 atoms, 200 k-points, with a search for the band edges over many further k-points): 29 s on 16 vCPUs (AMD EPYC).", "HSE06+SOC single point with band energies (16 atoms, 64 k-points, bands at 1 k-point): 6.0 min on 32 vCPUs (AMD EPYC).", "Together these used 4.1 vCPU-hours."]}}